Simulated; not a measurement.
{"formula": "Y2Fe2CP2", "space_group": "C2/m", "property": "magnetic moments under pressure", "method": {"name": "r²SCAN, from cells of slightly less and more volume with the shape and atoms relaxed, at 0 K", "program": "dft", "known_error": "In our tests of r²SCAN on three strongly magnetic metals, the net moment's fall with pressure was within 12% of the measured one in two of them, but three times too small in YFe₂, and in 29 crystals whose d ln m/d ln V was 1 or more, another meta-GGA found no magnetic order in half, and typically differed by a factor of two in the rest."}, "notes": ["The remaining notes are on the crystal's structure and ground state.", "r²SCAN puts the magnetic metals Cr, Fe and Co too low in energy beside many of their compounds, so one that has been made can seem unstable, most of all where that element is among its competing phases.", "r²SCAN can give a metal moments that are too large, or that the real one lacks, and can choose the wrong order."], "caution": "The crystal's structure or ground state is in some doubt; see the notes after the results.", "values": {"log_moment_slope_with_log_volume": 4.42, "hydrostatic_bulk_modulus_GPa": 89.7}, "structure": {"cell": {"a": 10.636, "b": 3.751, "c": 6.591, "beta": 125.21}, "sites": [["Y", "4i", 0.4407, 0, 0.697], ["Fe", "4i", 0.1935, 0, 0.0812], ["C", "2a", 0, 0, 0], ["P", "4i", 0.1797, 0, 0.722]], "relaxed_in": "r²SCAN", "starting_structure": "a calculated one, made by putting other elements into a structure from the Materials Project or the Crystallography Open Database and relaxing it with the learned potential PET-OMat"}, "ground_state": {"method": "r²SCAN", "program": "dft", "energy_above_hull_meV_per_atom": 176, "magnetic_order": "antiferromagnetic"}, "notes_on_the_results": {"notes": ["With 2% less and more volume (steps of 0.02 in ln V), and the shape and atoms relaxed, in the same magnetic order, the pressure changes by +1.87 and −1.71 GPa, which is a bulk modulus of 89.7 GPa. Each 1% of volume changes a by 0.37%, b by 0.08% and c by 0.29%, and the angles too.", "The integral of the spin density's size, which is 0.61 μB per atom, changes by −9.14% when squeezed and by +8.54% when stretched, so d ln m/d ln V is 4.42.", "The remaining notes are on the crystal's structure and ground state.", "In its magnetic order, a distortion shifts atoms by up to 0.01 Å, which is averaged out in the structure that is given."]}, "run_times": {"this_property": ["r²SCAN relaxation in a fixed cell, 9 runs (14 atoms, 504 k-points, spin-polarised): from 2.1 min (3 steps) to 5.8 min (4 steps) on 16 vCPUs (Intel Xeon), summing to 29 min."]}}